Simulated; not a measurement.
{"property": "cleavage", "host": "Ru", "host_structure": "fcc", "plane": "(3 1 1)", "series": ["The cleavage of fcc Ru", "The cleavage of fcc crystals on (3 1 1)"], "definition": "The work of separation is the energy to part the crystal at a cut, per unit area, and so is the sum of the two new faces' energies. The rigid one moves the two sides apart with no atom relaxed, and the traction is its slope with the opening. The cut is the one with the lowest relaxed work that was found in the plane's own cell, and the lowest work also counts any wider cell that was searched. Griffith's toughness is the stress intensity at which a sharp mode-I crack on this plane releases the lowest work, by anisotropic elasticity in plane strain. It is given as a range over the directions of the crack's front. It leaves out lattice trapping and plastic flow, so a ductile metal's real toughness is far higher. The z axis is the plane's normal, so a slab's upper face is (3 1 1).", "method": "r²SCAN in VASP 6.6.1 (a patched build), on 14 atoms that are 16.0 Å thick, in a cell of 2.68 × 4.64 Å at 73°, with about 12.5 Å of vacuum once they're apart. The learned potential PET-MAD ranked 1 cut of the plane's own cell, and searched the lowest for other forms, in 32 relaxations from shakes and bursts of heat. It searched 2 doubled cells and the 2×2 one likewise, for reconstructions and stepped cuts, in 279 more. r²SCAN then relaxed the starts that are listed, and every value and structure here is DFT's. No atom was added or removed, and a reconstruction of a longer period would be missed. Proposed forms in which a layer peels off, or a whole dense plane of a clean face slides onto other sites, were left out, since in a metastable crystal they begin another phase. The slab's middle, with 4 of its atoms, was held as in the crystal. The rest was relaxed on 108 k-points, and the energy is on 245 k-points, with Methfessel–Paxton smearing of 0.16 eV and, where its faces differ, a dipole correction. A relaxation had that only if the slab has a gap and its two vacuum levels differ by over 1 eV. The closed cell has the same points in the plane, and its cut was opened by lengthening its third vector, with fewer points along that as it opens, which can move the curve's tail by up to 3% of the work. All values are from plane waves to 600 eV and the PAW dataset Ru_sv_GW. Stresses were corrected for the basis's Pulay stress. Moments, parallel on each face, were tried on any d elements among the atoms that lose bonds. A magnetic state is given if it's over 4 meV lower, so where moments are just setting in, a traction can be too high by a few per cent of the peak. PBEsol, RPBE and r²SCAN+rVV10 repeated the key energies, and the traction at r²SCAN's peak, as single points on its structures, strained to their own lattices, but for r²SCAN+rVV10, which is on r²SCAN's. The other functionals had the starting moments of r²SCAN's magnetic states, and tried no others. Bader's charges are from critic2. Neighbours are listed out to 3.26 Å, or to 1.22 times the nearest one's distance if that is more, and gaps are those on the k-mesh. There is no spin–orbit coupling, zero-point motion or temperature.", "known_errors": "The main method missed its check against published measurements, most of them taken from abstracts or at second hand: Griffith's toughness was off by 64% (1.3 MPa√m) at the median of 12 measured planes of metallic crystals, and too low in 9, as plastic flow adds to the real one, and the order was right in 60% of the pairs whose measurements differ by over 30%. The plane of lowest toughness was one that is seen to cleave most readily in 36 of 47 crystals. In a sample of planes, a finer k-mesh or a thicker slab moved the work by under 1%, but by 3% where a face reconstructs deeply. Single points in a second code, our DFT code, on the same structures gave most works within 2%, and all within about 4%. With dispersion a slab still attracts its images: twice the vacuum raised such functionals' works by up to 0.013 J/m², which is 3% of a layered crystal's. A harder search of the wider cells was then added wherever a wider form competes, except in metallic elements, but such a plane may have a still lower one. The traction is that of the cut of the lowest rigid work, and on the learned potential another cut's peak is over 10% lower in 4% of planes.", "doubts": ["Some of these results are doubtful; see the notes after them."], "rigid_work_of_separation_J_per_m2": {"r2SCAN": 6.73, "PBEsol": 7.24, "RPBE": 5.77, "r2SCAN+rVV10": 7.58}, "relaxed_work_of_separation_J_per_m2": {"r2SCAN": 6.39, "PBEsol": 6.86, "RPBE": 5.44, "r2SCAN+rVV10": 7.21}, "agreement_on_the_lowest_work": "The methods span 1.77 J/m², or 27% of their mean size.", "peak_traction_GPa": {"r2SCAN": 39.8, "PBEsol": 42.6, "RPBE": 35.1, "r2SCAN+rVV10": 42.2}, "agreement_on_the_traction": "The methods span 7.5 GPa, or 19% of their mean size.", "opening_at_the_peak_r2SCAN_ang": 0.6, "Griffith_toughness_r2SCAN_MPa_sqrt_m": [1.79, 1.84], "stiffness_along_the_normal_r2SCAN_GPa": 582, "cut": {"bonds_broken_in_the_cell": "7 Ru–Ru of 2.68 Å", "outermost_atoms": "1 Ru on both faces", "gap_between_its_atomic_planes_ang": 1.14, "bonds_broken_per_nm2": 58.9, "rigid_work_per_broken_bond_r2SCAN_eV": 0.71}, "perfect_crystal_r2SCAN": {"space_group": "Fm-3m (225)", "conventional_cell_to_which_the_indices_refer": {"a_ang": 3.785}, "atoms": [{"element": "Ru", "neighbours_ang": "12 Ru at 2.676", "bader_charge_e": 0.0}]}, "rigid_opening_r2SCAN": {"columns": ["opening_ang", "energy_J_per_m2", "traction_GPa", "largest_moment_muB"], "rows": ["0 | 0.0 | -0.04 | –", "0.15 | 0.17 | 21.2 | –", "0.3 | 0.584 | 33.0 | –", "0.45 | 1.124 | 38.4 | –", "0.6 | 1.711 | 39.8 | –", "0.8 | 2.492 | 38.3 | –", "1.05 | 3.389 | 33.5 | –", "1.4 | 4.419 | 25.7 | –", "1.9 | 5.441 | 16.0 | –", "2.6 | 6.21 | 7.11 | 0.67", "3.6 | 6.602 | 2.02 | 0.84", "apart | 6.734 | – | 0.87"]}, "starts_on_the_coarser_mesh_r2SCAN": [{"start": "the rigid cut", "work_J_per_m2": 6.39, "ended": "as the one given"}, {"start": "a trial of moments", "work_J_per_m2": 6.38}, {"start": "a shake of the best", "work_J_per_m2": 6.39}, {"start": "the potential's lowest", "cells": 2, "work_J_per_m2": 6.73}], "relaxed_slab_r2SCAN": {"work_function_eV": 4.41, "outermost_atoms_of_either_face": [{"element": "Ru", "depth_ang": 0.0, "moved_outwards_ang": -0.16, "moved_sideways_ang": 0.02, "neighbours_ang": "2 Ru at 2.540, 2 Ru at 2.574, 1 Ru at 2.664, 2 Ru at 2.676", "bader_charge_e": -0.07}, {"element": "Ru", "depth_ang": 0.99, "moved_outwards_ang": 0.0, "moved_sideways_ang": 0.03, "neighbours_ang": "2 Ru at 2.574, 3 Ru at 2.655, 1 Ru at 2.664, 4 Ru at 2.680", "bader_charge_e": -0.01}, {"element": "Ru", "depth_ang": 2.11, "moved_outwards_ang": 0.01, "moved_sideways_ang": 0.01, "neighbours_ang": "2 Ru at 2.540, 2 Ru at 2.652, 4 Ru at 2.680, 4 Ru at 2.700", "bader_charge_e": 0.05}], "structure": {"cell_ang": [[2.676, 0.0, 0.0], [1.338, 4.438, 0.0], [0.0, 0.0, 27.3]], "atoms_ang": ["Ru 1.338 -2.041 6.407", "Ru 2.676 -4.005 7.396", "Ru 4.014 -6.042 8.521", "Ru 5.352 -8.087 9.664", "Ru 6.691 -10.081 10.835", "Ru 8.029 -12.104 11.956", "Ru 9.367 -14.121 13.097", "Ru 10.705 -16.138 14.238", "Ru 12.043 -18.156 15.379", "Ru 13.381 -20.178 16.500", "Ru 14.719 -22.172 17.671", "Ru 16.057 -24.217 18.814", "Ru 17.395 -26.255 19.939", "Ru 18.734 -28.219 20.928"]}}, "notes_on_the_results": {"doubts": ["From either of two starts, a single point for PBEsol's value kept under half the moments of the state that it repeats, so it may be another magnetic state's.", "From either of two starts, a single point for RPBE's value kept under half the moments of the state that it repeats, so it may be another magnetic state's.", "r²SCAN gave the host's atoms at the faces moments of up to 0.87 μB, though the crystal isn't a magnet. It tends to overstate metals' magnetism."]}, "run_times": ["r²SCAN relaxation of the crystal, in VASP (1 atoms): 188 s on 16 vCPUs (AMD EPYC).", "a search of cuts and their faces on the learned potential PET-MAD (14 atoms): 105 s on 16 vCPUs (AMD EPYC).", "r²SCAN relaxation of a slab, in VASP, 2 runs (14 atoms): 1,083 to 1,894 s each on 16 vCPUs (AMD EPYC).", "r²SCAN relaxation of a slab, from a shake, in VASP (14 atoms): 5,615 s on 16 vCPUs (AMD EPYC).", "r²SCAN single point of the closed cell, in VASP (14 atoms): 1,525 s on 16 vCPUs (AMD EPYC).", "r²SCAN single point of a slab, in VASP, 2 runs (14 atoms): 826 to 3,287 s each on 16 vCPUs (AMD EPYC).", "r²SCAN single point of a partly opened cut, in VASP, 10 runs (14 atoms): 1,617 to 14,590 s each on 16 vCPUs (AMD EPYC, Intel Xeon).", "PBEsol relaxation of the crystal, in VASP (1 atoms): 27 s on 16 vCPUs (AMD EPYC).", "PBEsol single point of the closed cell, in VASP (14 atoms): 728 s on 16 vCPUs (Intel Xeon).", "PBEsol single point of a slab, in VASP, 3 runs (14 atoms): 731 to 2,023 s each on 16 vCPUs (AMD EPYC, Intel Xeon).", "PBEsol single point of a partly opened cut, in VASP (14 atoms): 1,786 s on 16 vCPUs (AMD EPYC).", "RPBE relaxation of the crystal, in VASP (1 atoms): 34 s on 16 vCPUs (AMD EPYC).", "RPBE single point of the closed cell, in VASP (14 atoms): 830 s on 16 vCPUs (AMD EPYC).", "RPBE single point of a slab, in VASP, 3 runs (14 atoms): 1,389 to 2,719 s each on 16 vCPUs (AMD EPYC, Intel Xeon).", "RPBE single point of a partly opened cut, in VASP (14 atoms): 1,503 s on 16 vCPUs (AMD EPYC).", "r²SCAN+rVV10 single point of the closed cell, in VASP (14 atoms): 1,540 s on 16 vCPUs (AMD EPYC).", "r²SCAN+rVV10 single point of a slab, in VASP, 2 runs (14 atoms): 1,207 to 4,002 s each on 16 vCPUs (AMD EPYC).", "r²SCAN+rVV10 single point of a partly opened cut, in VASP (14 atoms): 1,938 s on 16 vCPUs (Intel Xeon).", "a search of faces in a wider cell on the learned potential PET-MAD, 3 runs (28 to 56 atoms): 180 to 811 s each on 16 vCPUs (AMD EPYC, Intel Xeon).", "r²SCAN relaxation of a slab, in VASP, 2 runs (28 atoms): 1,879 to 5,428 s each on 32 vCPUs (AMD EPYC).", "r²SCAN phonons and stiffness of the unstrained crystal, in VASP (32 atoms): 2,394 s on 32 vCPUs (AMD EPYC)."]}